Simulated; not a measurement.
{"formula": "Ce2NSCl2", "space_group": "Pmc2_1", "property": "band gap", "method": {"name": "HSE06, without phonons or spin–orbit coupling", "program": "dft", "known_error": "We have no test on such magnets, and in our tests on 44 magnetic insulators of 3d metals HSE06 missed the measured gap by 0.7 eV on average."}, "notes": ["HSE06's band edges were sought on its k-mesh, at points where the ground state's bands lie at or near their edges, and where its own levels pointed to a narrower gap. So a place that symmetry doesn't fix is usually taken from those bands, and is only rough.", "Coordinates of k are in the reciprocal axes of the conventional cell.", "The remaining notes are on the crystal's structure and ground state.", "r²SCAN leaves the 4f electron of trivalent Ce at the Fermi level, which can make an insulator a metal. A partly filled 4f shell has several states in r²SCAN, and a calculation can end in one that is up to 0.1 eV per atom above the lowest.", "Without a U, r²SCAN+rVV10 can turn an insulating oxide or halide with moments into a metal.", "r²SCAN+rVV10 can give a metal moments that are too large, or that the real one lacks, and can choose the wrong order."], "caution": "Some of these results are doubtful; see the notes after them.", "values": {"band_gap_eV": 0.42, "gap_type": "direct", "valence_top_at": "near k = (0.14, 0.15, 0)", "conduction_bottom_at": "near k = (0.14, 0.15, 0)", "least_direct_gap_eV": 0.42, "sizes_of_the_largest_moments_within_atomic_spheres_μB": {"Ce": 0.69, "N": 0.31}}, "structure": {"cell": {"a": 3.959, "b": 8.182, "c": 7.534}, "sites": [["Ce", "2a", 0, 0.0746, 0], ["Ce", "2b", 0.5, 0.3153, 0.4593], ["N", "2a", 0, 0.1846, 0.4154], ["S", "2b", 0.5, 0.0678, 0.7208], ["Cl", "2a", 0, 0.4157, 0.7603], ["Cl", "2b", 0.5, 0.3209, 0.0815]], "relaxed_in": "r²SCAN+rVV10", "starting_structure": "a calculated one from the Alexandria database"}, "ground_state": {"method": "r²SCAN+rVV10", "program": "dft", "energy_above_hull_meV_per_atom": 116, "band_gap_eV": 0.0, "magnetic_order": "ferromagnetic", "kind_of_order_is_decided_in_this_method": false}, "notes_on_the_results": {"notes": ["Both edges belong to the majority spin.", "HSE06's state is the lower of two that were found with the d or f orbitals filled differently, by 11 meV per atom.", "The remaining notes are on the crystal's structure and ground state.", "The crystal's relaxation moved far from the starting structure.", "The crystal's strongest bonds, judged by their lengths, formed layers before its relaxation, and now form a three-dimensional network.", "The magnetic order is undecided, since the lowest states are too close to rank with confidence."]}, "run_times": {"this_property": ["HSE06 single point with band energies, 4 runs (12 atoms, 72 k-points, spin-polarised): from 21 min to 90 min (both of those: bands at 5 k-points) on 16 vCPUs (Intel Xeon), summing to 4.4 h.", "PBEsol+U single point, 2 runs (12 atoms, 12 k-points, spin-polarised): 44 to 92 s each on 4 vCPUs (Intel Xeon).", "PBEsol+U search for the lowest filling of the orbitals (12 atoms, 12 k-points, spin-polarised, light settings): 2.3 min on 4 vCPUs (Intel Xeon).", "Together these used 71 vCPU-hours."]}}